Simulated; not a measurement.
{"formula": "MnFeTi(PO4)3", "space_group": "R3c", "property": "orbital make-up of the electronic states", "method": {"name": "r²SCAN+U (U = 1.7 eV on Mn, 2.5 eV on Fe and 1.4 eV on Ti), with Löwdin's projections of the states", "program": "our DFT code", "known_error": "In our tests on eleven compounds of Cr to Ni, VASP's U, which acts on other orbitals than our DFT code's, gave the d states 1 to 9 points more of the valence edge, in one made the lowest empty state another band's, and moved the d states' centre up by up to 0.4 eV and the anion's p down by up to 0.6 in the five where those were compared, while another choice of orbitals often changes a share by 10 to 60% of itself."}, "notes": ["Our DFT code projects the states on free atoms' orbitals, made orthogonal by Löwdin's method, and our own script averages over energy, so counts and shares are approximate.", "A shell's centre is the mean energy of the middle 80% of its filled states, over all its element's atoms, and its marks are the means around their 10% and 90% points. Its count includes its share of the bonds, so a formally empty shell has one too.", "What a shell has below the lowest energy that is counted, as in the 2s bands of N, O and F, is left out, so its count can be short.", "Energies are from the valence-band top, and states are counted down to −12 eV. A shell may have gaps between its marks, so its centre is a mean and needn't be a level. Weight in a distant band can pull a mark far out, and the centre too.", "The U lowers the filled states of the shell that it acts on and raises the empty ones, so these figures depend on its size.", "The shares of the highest filled and the lowest empty state are means over any states that are degenerate with them. Those within 0.3 eV can differ, since a flatter band nearby can outweigh that state.", "The rest of the states lies in shells that aren't named, such as most elements' outer s, or in no orbital, as between the atoms. Most metals' empty p shells aren't projected on, so their neighbours' counts and shares take in part of that weight.", "The remaining notes are on the crystal's structure and ground state.", "In our tests on oxides, the gap in r²SCAN with a U missed measured ones by 0.5 eV on average, and was about as often too wide as too narrow.", "r²SCAN+U can choose the wrong magnetic order, or give one to a crystal that really has none."], "structure": {"cell": {"a": 8.572, "c": 20.961}, "sites": [["Mn", "6a", 0, 0, -0.0001], ["Fe", "6a", 0, 0, 0.1431], ["Ti", "6a", 0, 0, 0.3526], ["P", "18b", -0.0013, 0.2929, 0.2468], ["O", "18b", 0.0213, 0.1834, 0.9196], ["O", "18b", 0.1413, 0.4674, 0.8539], ["O", "18b", 0.1454, 0.4766, 0.9737], ["O", "18b", 0.1658, 0.4809, 0.2429]], "relaxed_in": "r²SCAN+U (U = 1.7 eV on Mn, 2.5 eV on Fe and 1.4 eV on Ti)", "starting_structure": "a calculated one from the Materials Project"}, "values": {"filled_shells": {"Mn 3d": {"electrons_per_atom": 5.1, "centre_eV": -1.89, "lower_mark_eV": -4.3, "upper_mark_eV": -0.1}, "Fe 3d": {"electrons_per_atom": 5.6, "centre_eV": -5.84, "lower_mark_eV": -7.9, "upper_mark_eV": -1.9}, "Ti 3d": {"electrons_per_atom": 1.9, "centre_eV": -4.41, "lower_mark_eV": -7.7, "upper_mark_eV": -1.6}, "P 3p": {"electrons_per_atom": 1.0, "centre_eV": -5.58, "lower_mark_eV": -7.2, "upper_mark_eV": -2.7}, "O 2p": {"electrons_per_atom": 5.1, "centre_eV": -3.36, "lower_mark_eV": -7.1, "upper_mark_eV": -0.9}}, "shares_within_0.3_eV_of_the_valence_band_top_percent": {"O 2p": 49, "Mn 3d": 45, "Fe 3d": 1, "Ti 3d": 1, "P 3p": 1, "the rest": 4}, "shares_within_0.3_eV_of_the_conduction_band_bottom_percent": {"Fe 3d": 51, "Ti 3d": 36, "O 2p": 8, "P 3p": 2, "the rest": 3}, "shares_of_the_highest_filled_state_percent": {"O 2p": 53, "Mn 3d": 42, "Fe 3d": 1, "the rest": 3}, "shares_of_the_lowest_empty_state_percent": {"Fe 3d": 52, "Ti 3d": 38, "O 2p": 5, "P 3p": 1, "the rest": 4}}, "ground_state": {"method": "r²SCAN+U", "program": "our DFT code", "energy_above_hull_meV_per_atom": 0, "magnetic_order": "antiferromagnetic"}, "run_times": {"this_property": ["Our DFT code, r²SCAN+U single point with density of states (36 atoms, 4×4×4 k-mesh, 8×8×8 k-mesh for the density of states, spin-polarised): 3.5 min on 16 vCPUs (AMD EPYC)."]}}